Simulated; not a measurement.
{"formula": "NbB", "space_group": "Cmcm", "property": "the elastic constants, and the bulk, shear and Young's moduli, in a hybrid", "method": {"name": "small strains in a hybrid, starting from the crystal as relaxed in r²SCANh", "program": "dft", "run_in": "r²SCANh", "as_run": ["The DFT code strained the relaxed crystal in r²SCANh. Its stresses are corrected for a coarse k-mesh by runs of r²SCAN. r²SCAN has next to no gap there, so that correction is rough. With unscreened exchange a metal's shear constants may be further off."], "in_general": "The crystal is strained slightly along each independent direction, in the hybrid that relaxed it and its own magnetic order. Each cell's atoms are relaxed on a coarse k-mesh, and r²SCAN's change of stress on a fine one corrects for that, except in a magnetic or correlated insulator, or where a strain nearly closes r²SCAN's gap. The moduli are Hill's means at 0 K. The DFT code relaxes the crystal and each strained cell's atoms, and gives the stresses. Our own scripts combine them and fit the constants."}, "caution": "Some of these results are doubtful; see the notes after them.", "values": {"bulk_modulus_in_GPa": 281, "shear_modulus_in_GPa": 218, "Young's_modulus_in_GPa": 520}, "structure": {"cell": {"a": 3.286, "b": 8.729, "c": 3.164}, "sites": [["Nb", "4c", 0, 0.1452, 0.25], ["B", "4c", 0, 0.4413, 0.25]], "relaxed_in": "r²SCANh", "starting_structure": "a measured one from the Crystallography Open Database"}, "notes_on_the_results": {"notes": ["The DFT code strained the relaxed crystal in r²SCANh. Its stresses are corrected for a coarse k-mesh by runs of r²SCAN. r²SCAN has next to no gap there, so that correction is rough. With unscreened exchange a metal's shear constants may be further off.", "Elastic constants in GPa (atoms relaxed under strains of about 2%, x along a and y in the plane of a and b): C₁₁ = 520, C₁₂ = 142, C₁₃ = 172, C₂₂ = 564, C₂₃ = 124, C₃₃ = 569, C₄₄ = 206, C₅₅ = 264, C₆₆ = 226.", "A polycrystal, by Hill's mean: bulk modulus 281 GPa, shear modulus 218 GPa, Young's modulus 520 GPa, Poisson's ratio 0.19.", "With 768 k-points on the coarse mesh in place of 600, the bulk and shear moduli are 281 and 219 GPa, and single strains' stiffnesses move by up to 1%.", "Held at the hybrid's lattice and not its own, and with its atoms relaxed, r²SCAN gives a bulk modulus of 280 GPa and a shear modulus of 214 GPa."], "on_the_method": {"caveats": ["With 768 k-points on the coarse mesh in place of 600, the bulk and shear moduli are 281 and 219 GPa, and single strains' stiffnesses move by up to 1%."]}}, "run_times": {"this_calculation": ["r²SCAN relaxation in a fixed cell for the elastic constants, 7 runs (4 atoms, 11,132 k-points): from 21 s (4 steps) to 84 s (5 steps) on 16 vCPUs, summing to 6.5 min.", "r²SCANh relaxation in a fixed cell for the elastic constants, 6 runs (4 atoms, 600 k-points): from 1.9 min (4 steps) to 2.9 min (3 steps) on 16 vCPUs, summing to 14 min.", "r²SCAN single point for the elastic constants, 12 runs (4 atoms): from 3 s (600 k-points) to 12 s (768 k-points) on 4 vCPUs, summing to 60 s.", "r²SCAN single point for the elastic constants, 6 runs (4 atoms, 11,132 k-points): 8 to 16 s each on 16 vCPUs, summing to 67 s.", "r²SCANh single point for the elastic constants, 6 runs (4 atoms, 768 k-points): 59 s to 2.5 min each on 16 vCPUs, summing to 9.2 min.", "Together these used 8.3 vCPU-hours."]}}